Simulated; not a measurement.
{"formula": "SrEuNiO2Br2", "space_group": "I4mm", "property": "band gap", "method": {"name": "HSE06, without phonons or spin–orbit coupling", "program": "our DFT code", "known_error": "In our tests on three rock-salt chalcogenides of divalent europium, HSE06's gap was 1 to 1.5 eV narrower than the measured one, and we have no test on its other compounds."}, "notes": ["Whether the gap is direct is judged in the zone of the magnetic cell, which is twice as large as the crystal's primitive cell and folds its bands.", "With divalent europium this gap depends on the code: VASP's is usually about 0.3 eV narrower than our DFT code's.", "HSE06 can hold up moments and open a false gap in a compound that is really a metal, as many with one d electron or a mixed valence are.", "HSE06 with spin–orbit coupling isn't set up here for magnets.", "The remaining notes are on the crystal's structure and ground state.", "r²SCAN can make the volume of a compound of divalent Eu 5% too small.", "Going by its formulas, the lowest mixture of competing phases holds more trivalent Eu than the crystal does. r²SCAN binds that ion too weakly, and so puts the crystal too low against that mixture, by up to about 40 meV per atom.", "r²SCAN puts europium's filled 4f states too high, so the real gap may be much wider than r²SCAN's.", "r²SCAN+U can choose the wrong magnetic order, or give one to a crystal that really has none."], "caution": "The crystal's structure or ground state is in some doubt; see the notes after the results.", "values": {"band_gap_eV": 1.55, "gap_type": "indirect, but nearly direct", "least_direct_gap_eV": 1.58, "band_gap_with_spin_orbit_eV": null, "sizes_of_the_largest_moments_within_atomic_spheres_μB": {"Eu": 6.79, "Ni": 1.64}}, "structure": {"cell": {"a": 4.059, "c": 16.7}, "sites": [["Sr", "2a", 0, 0, 0], ["Eu", "2a", 0, 0, 0.1907], ["Ni", "2a", 0, 0, 0.597], ["O", "4b", 0, 0.5, 0.098], ["Br", "2a", 0, 0, 0.4222], ["Br", "2a", 0, 0, 0.7702]], "relaxed_in": "r²SCAN+U (U = 2.4 eV on Ni)", "starting_structure": "a calculated one from the Open Quantum Materials Database"}, "ground_state": {"method": "r²SCAN+U", "program": "our DFT code", "energy_above_hull_meV_per_atom": 133, "band_gap_eV": 0.11, "magnetic_order": "antiferromagnetic"}, "notes_on_the_results": {"notes": ["The remaining notes are on the crystal's structure and ground state.", "The lowest calculated mixture of competing phases rests on the fitted energy of Ni, with which that metal's compounds are usually off by 0.1 eV for each of its atoms, and seldom by over 0.3. Alloys and other metal-rich compounds of Ni are left out in r²SCAN+U, and one of them might lower the mixture."]}, "run_times": {"this_property": ["Our DFT code, HSE06 single point with band energies, 2 runs (14 atoms, 36 k-points, spin-polarised): 53 s (bands at 4 k-points) and 74 s (bands at 7 k-points) on 16 vCPUs (Intel Xeon)."]}}